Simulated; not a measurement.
{"formula": "FrK5I6", "space_group": "C2/m", "property": "spin–orbit splittings at the band edges", "method": {"name": "r²SCAN with spin–orbit coupling", "program": "dft", "known_error": "In our tests on 11 semiconductors with no atom heavier than tellurium, r²SCAN's split-off energies were typically 5% under the measured ones (in Carrier and Wei, arXiv:cond-mat/0403409), while its gaps are usually too narrow, and its spin splittings have had only one test against measurement (Sakano et al., arXiv:1205.3005)."}, "notes": ["The bands, and so the gap, were made self-consistent with spin–orbit coupling, with no atom moved.", "The crystal has an inversion, which with time reversal keeps every level twofold, so no band's spins are split.", "The remaining notes are on the crystal's structure and ground state.", "Nearly all the compounds of Fr from which the hull is built are copies of like elements' compounds, so a missing competing phase is likelier than usual.", "The gap of a halide in r²SCAN+rVV10 is typically 25 to 35% too narrow, by our tests.", "With spin–orbit coupling a gap in r²SCAN+rVV10 is usually too narrow, so it needn't be nearer the real one than the gap without."], "values": {"r²SCAN_gap_without_the_coupling_eV": 4.47, "r²SCAN_gap_with_the_coupling_eV": 4.16, "valence_top_at": "Γ", "conduction_bottom_at": "Γ", "valence_spin_splitting_meV": 0, "valence_spin_splitting_coefficient_α_eV_Å": 0, "conduction_spin_splitting_meV": 0, "conduction_spin_splitting_coefficient_α_eV_Å": 0}, "structure": {"cell": {"a": 8.779, "b": 15.186, "c": 8.76, "beta": 109.63}, "sites": [["Fr", "2a", 0, 0, 0], ["K", "2d", 0, 0.5, 0.5], ["K", "4g", 0, 0.3317, 0], ["K", "4h", 0, 0.1607, 0.5], ["I", "4i", 0.2664, 0, 0.7408], ["I", "8j", 0.2357, 0.3236, 0.7385]], "relaxed_in": "r²SCAN+rVV10", "starting_structure": "a guess, made by putting other elements into another crystal's structure, with its cell estimated from like compounds, by learned potentials and a fit to DFT's volumes"}, "ground_state": {"method": "r²SCAN+rVV10", "program": "dft", "energy_above_hull_meV_per_atom": 23, "magnetic_order": "none"}, "notes_on_the_results": {"notes": ["Without the coupling, the valence edge at Γ has three levels within 41 meV. With it, the second pair of levels there lies 24 meV lower than the first, and the third 403 meV lower. The closest fit to one threefold level has a split-off energy of 390 meV. That doesn't count as a value, since without the coupling another level lies 316 meV lower, and the coupling here may be strong enough to mingle the two.", "Without the coupling, the conduction edge isn't a threefold level that lies clear of the other bands, so it gets no split-off energy."]}, "run_times": {"this_property": ["r²SCAN single point, 2 runs (12 atoms): 25 s (3×3×3 k-mesh) and 52 s (80 k-points) on 4 vCPUs (Intel Xeon).", "r²SCAN single point with band energies (12 atoms, 3×3×3 k-mesh, bands at 52 k-points): 11 s on 16 vCPUs (AMD EPYC).", "r²SCAN single point with band energies (12 atoms, 3×3×3 k-mesh, bands at 5 k-points): 33 s on 4 vCPUs (Intel Xeon).", "r²SCAN+SOC single point with band energies (12 atoms, 3×3×3 k-mesh, with a search for the band edges over many further k-points): 5.8 min on 16 vCPUs (AMD EPYC).", "Together these used 1.7 vCPU-hours."]}}